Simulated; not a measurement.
{"formula": "Ba3Te2O9", "space_group": "P6_3/mmc", "property": "point defect", "of": {"defect": "Mn on Te's site"}, "method": {"name": "r²SCAN supercell at one k-point, searched from several starting structures in PBEsol, corrected for its size, and set against HSE06's band edges", "program": "VASP 6.6.1, with our DFT code for the band edges and the permittivity, and pydefect 0.10.1 for the correction", "known_error": "Twenty-nine levels of Ti to Cu, nearly all in tetrahedral semiconductors, were 0.2 eV from measured ones on average, but both in gaps of over 3.5 eV were 0.8 too high; formation energies were 0.5 eV off for Schottky and Frenkel pairs, nearly all in halides, and a like calculation of neutral oxygen vacancies was 0.8 eV off."}, "notes": ["Charges from +2 to −3 were calculated, in a supercell of 84 atoms whose images lie 10.2 Å apart. There, at one mean-value k-point, away from Γ, VASP relaxed 30 defect structures with PBEsol, and then, with r²SCAN, the best at each charge that the defect held. A relaxation stops, often at its first step in the second functional, once it is predicted to gain under 4 meV more in the first or 8 meV in the second, and that gain is counted. One that runs out of steps may have up to 50 meV left. The size correction (after Kumagai and Oba) uses a static permittivity of 15.2 to 17.3 by axis.", "Only the nearest neighbours are listed, so longer bonds may be left out.", "The remaining notes are on the crystal's structure and ground state.", "The gap in r²SCAN is typically 20 to 30% too narrow, by our tests."], "caution": "Some of these results are doubtful; see the notes after them.", "structure": {"cell": {"a": 5.88, "c": 14.359}, "sites": [["Ba", "2c", "1/3", "2/3", 0.25], ["Ba", "4f", "1/3", "2/3", 0.5608], ["Te", "4e", 0, 0, 0.1495], ["O", "6h", 0.8572, 0.7144, 0.25], ["O", "12k", 0.1634, 0.3268, 0.0911]], "relaxed_in": "r²SCAN", "starting_structure": "a measured one from the Crystallography Open Database"}, "values": {"stable_charges": null, "transition_levels": null, "formation_energy_with_fermi_level_at_valence_band_top_eV": null, "formation_energy_with_fermi_level_in_mid_gap_eV": null}, "ground_state": {"method": "r²SCAN", "program": "our DFT code", "energy_above_hull_meV_per_atom": 0, "magnetic_order": "none"}, "notes_on_the_results": {"notes": ["The band edges are HSE06's, by our DFT code, 4.5 eV apart. Aligned by the mean electrostatic potential, HSE06's valence-band top lies 0.84 eV below r²SCAN's, and its conduction-band bottom 0.31 eV above r²SCAN's, whose gap is 3.34 eV with the supercell's settings. These values leave out spin–orbit coupling, which hardly changes the ground state's gap. Unless it is said below, a deep level stays put while those edges move, so its depth changes by that edge's shift.", "The defect's levels aren't settled, since at a charge of −3 a run didn't finish or didn't settle.", "The study goes on without counting those runs of the defect, so none of the numbers below is settled. That leaves no calculated state at a charge of −3, though one there may be stable. It may lie far lower, so any formation energy below may be far too high, and any charge beyond those that were calculated is a guess. As the Fermi level rises through the gap, the defect's charge goes from +1 to 0, then −1, then −2. (+1/0) lies 1.30 eV above the valence-band top and 3.20 eV below the conduction-band bottom. (0/−1) lies 1.88 eV above the valence-band top and 2.61 eV below the conduction-band bottom. (−1/−2) lies 2.59 eV above the valence-band top and 1.91 eV below the conduction-band bottom.", "At a charge of +1, it has 6 O at 1.63 to 2.06 Å, where Te had 6 O at 1.86 to 2.05 Å. At a charge of 0, with one unpaired electron and 82% of the atoms' spin on one Mn, it has 6 O at 1.66 to 2.13 Å, where Te had 6 O at 1.86 to 2.05 Å. At a charge of −1, with two unpaired electrons and 94% of the atoms' spin on one Mn, it has 6 O at 1.72 to 2.11 Å, where Te had 6 O at 1.86 to 2.05 Å. At a charge of −2, with three unpaired electrons and 93% of the atoms' spin on one Mn, it has 6 O at 1.82 to 2.14 Å, where Te had 6 O at 1.86 to 2.05 Å.", "Formation energy, not settled: 1.68 eV with the Fermi level in mid-gap (0.75 eV at the valence-band top and −2.47 eV at the conduction-band bottom), under the conditions of growth that favour the defect most, with chemical potentials, counted from the elements at 0 K, of −4.32 eV for Mn and −1.93 eV for Te, in equilibrium with O₂ gas at 1000 K and 1 bar, solid Ba₃TeO₆ (structure by analogy) and solid BaMnO₃ from the Materials Project. Where the energy is below zero, the defect would form until it had moved the Fermi level.", "At a charge of −2 the defect can capture a hole from the valence-band top, which frees 2.59 eV. Its luminescence isn't settled, since its levels aren't, so these numbers are only for information. The atoms then move, by 3.0 amu^½ Å in mass-weighted distance, and give 1.01 eV to phonons, so the emission peaks at 1.58 eV. Of that relaxation, 0.34 eV is the correction for the cell's size, mostly for the ions' polarisation beyond it. The motion and its forces are only those within the cell. By the forces that set off that motion, the phonons' mean energy is 61 meV, and so the Huang–Rhys factor is 16. That makes the band 0.59 eV wide at half its height in the cold, and 0.64 eV at 300 K. The two states' parabolas cross 0.62 eV up, which is the classical barrier to capture without light. Any error in HSE06's gap passes into these energies.", "At a charge of −3 at least one starting structure didn't settle, or rearranged the whole cell, and is left out. Where Mn has a partly filled d or f shell, its levels are less sure, since r²SCAN misplaces such a shell."]}, "run_times": {"this_property": ["Our DFT code, HSE06 single point with band energies (28 atoms, 32 k-points, bands at 1 k-point): 1.8 min on 16 vCPUs (AMD EPYC).", "Our DFT code, r²SCAN single point with band energies (28 atoms, 50 k-points, bands at 4 k-points): 19 s on 4 vCPUs (AMD EPYC).", "Our DFT code, r²SCAN DFPT Γ-point phonons, permittivity and Born charges with their ground state (28 atoms, 32 k-points, further k-points of its own for the field's response): 91 s on 16 vCPUs (AMD EPYC).", "pydefect, finite-size charge corrections, 30 runs: 1 to 4 s each on 4 vCPUs, summing to 69 s.", "Its runs, timed or not, include those on the perfect crystal, and any on an element, but not those behind its hull of competing phases."]}}